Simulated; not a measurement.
{"formula": "Cu3MoO3F3", "space_group": "R3", "property": "Raman spectrum", "method": {"name": "harmonic modes at Γ, from force constants, Born charges and Raman tensors by perturbation theory in r²SCAN, with Placzek's formula for a powder's areas at 532 nm and 300 K, off resonance", "program": "The DFT code, with our own scripts for the modes, their symmetries and their areas", "known_error": "In our tests on 40 insulators, half of 110 measured Raman lines were met within 1.4%, and nine in ten within 7%; the line of largest area was the one that is measured strongest in 8 of 10 crystals (whose spectra we took from memory), and no efficiency was set against a measured one."}, "notes": ["Strongest means of largest area. Widths aren't calculated, and a narrow line may stand taller.", "Only a few kinds of bond are examined in naming a mode's motion, so it may also stretch others.", "Polar modes are given at their transverse frequencies, with only the Raman area that is scattered within about 15 cm⁻¹ of those. Their longitudinal and oblique waves scatter at other frequencies, and are left out of the lines, the total and the shares.", "Copper's filled 3d levels lie too high in r²SCAN, which often makes the gap far too narrow, so the electrons' response may be several times too large.", "Stability away from Γ wasn't calculated.", "The remaining notes are on the crystal's structure and ground state.", "r²SCAN binds monovalent Cu in oxides too weakly against divalent Cu and the metal, by about 0.1 eV for each Cu atom in our test against measurement. So it makes Cu₂O unstable against CuO and Cu, though the real one is stable.", "r²SCAN puts Cu's and Ag's filled d levels too high, so such a compound's gap is typically 0.8 to 1.5 eV too narrow, and can close."], "caution": "Some of these results are doubtful; see the notes after them.", "structure": {"cell": {"a": 5.451, "c": 13.937}, "sites": [["Cu", "3a", 0, 0, 0], ["Cu", "3a", 0, 0, 0.1985], ["Cu", "3a", 0, 0, 0.5399], ["Mo", "3a", 0, 0, 0.7918], ["O", "9b", 0.0012, 0.2963, 0.8528], ["F", "9b", 0.0564, 0.6672, 0.358]], "relaxed_in": "r²SCAN", "starting_structure": "a calculated one from the Open Quantum Materials Database"}, "values": {"lines_allowed_by_symmetry": 18, "strongest_line_cm-1": 746, "strongest_line_percent_of_area": 53, "strongest_line_efficiency_1e-9_per_cm_per_sr": 61000, "total_efficiency_1e-9_per_cm_per_sr": 110000, "lines": [{"frequency_cm-1": 59, "symmetry": "A", "area_percent_of_strongest": 2, "kinetic_energy_and_motion": "Cu 98%"}, {"frequency_cm-1": 61, "symmetry": "A", "area_percent_of_strongest": 7, "kinetic_energy_and_motion": "Cu 88%"}, {"frequency_cm-1": 78, "symmetry": "E", "area_percent_of_strongest": 5, "kinetic_energy_and_motion": "Cu 51%, F 24%, O 23%"}, {"frequency_cm-1": 100, "symmetry": "A", "area_percent_of_strongest": "<1", "kinetic_energy_and_motion": "Cu 62%, F 17%"}, {"frequency_cm-1": 109, "symmetry": "E", "area_percent_of_strongest": 1, "kinetic_energy_and_motion": "Cu 55%, F 29%"}, {"frequency_cm-1": 143, "symmetry": "E", "area_percent_of_strongest": 1, "kinetic_energy_and_motion": "F 48%, Cu 45%"}, {"frequency_cm-1": 194, "symmetry": "E", "area_percent_of_strongest": "<1", "kinetic_energy_and_motion": "O 53%, Mo 17%, Cu 17%"}, {"frequency_cm-1": 208, "symmetry": "A", "area_percent_of_strongest": 1, "kinetic_energy_and_motion": "F 91%"}, {"frequency_cm-1": 217, "symmetry": "E", "area_percent_of_strongest": 3, "kinetic_energy_and_motion": "Cu 63%"}, {"frequency_cm-1": 294, "symmetry": "A", "area_percent_of_strongest": 9, "kinetic_energy_and_motion": "F 69%, Mo 27%"}, {"frequency_cm-1": 300, "symmetry": "E", "area_percent_of_strongest": 7, "kinetic_energy_and_motion": "F 67%, Mo 16%"}, {"frequency_cm-1": 319, "symmetry": "A", "area_percent_of_strongest": 7, "kinetic_energy_and_motion": "O 77%"}, {"frequency_cm-1": 385, "symmetry": "E", "area_percent_of_strongest": 5, "kinetic_energy_and_motion": "F 87%"}, {"frequency_cm-1": 428, "symmetry": "A", "area_percent_of_strongest": "<1", "kinetic_energy_and_motion": "O 97%; stretches Cu–O"}, {"frequency_cm-1": 444, "symmetry": "E", "area_percent_of_strongest": 25, "kinetic_energy_and_motion": "O 82%; stretches Cu–O"}, {"frequency_cm-1": 451, "symmetry": "A", "area_percent_of_strongest": 4, "kinetic_energy_and_motion": "F 84%"}, {"frequency_cm-1": 702, "symmetry": "E", "area_percent_of_strongest": 9, "kinetic_energy_and_motion": "O 86%; stretches Mo–O"}, {"frequency_cm-1": 746, "symmetry": "A", "area_percent_of_strongest": 100, "kinetic_energy_and_motion": "O 94%; stretches Mo–O"}], "optical_modes_by_where_symmetry_allows_them": {"Raman and infrared": "9A + 9E"}, "mean_electronic_permittivity": 9.33}, "ground_state": {"method": "r²SCAN", "program": "dft", "energy_above_hull_meV_per_atom": 93, "magnetic_order": "none"}, "notes_on_the_results": {"notes": ["In the vibration at 746 cm⁻¹, with the largest move of an atom taken as 0.1 Å, the first-order changes of length include +0.11 Å for Mo–O (1.82 Å long), −0.06 Å for Cu–O (1.93 to 1.95 Å long) and 0.00 to +0.02 Å for Mo–Cu (2.90 to 3.35 Å long, and changing most at 2.90).", "With a least direct gap of only 0.85 eV in r²SCAN, the Raman strengths are rough, and in our test a gap of 1.2 eV gave ZnO the wrong strongest line. They grow fast as a gap narrows, so any error in the gap shows in them, and a laser of 2.33 eV that is near the real gap, or above it, gives other strengths, by resonance.", "The remaining notes are on the crystal's structure and ground state.", "In a separate calculation of its elastic constants at 0 K, a strain lowered the structure's energy, so it came out mechanically unstable. These values are for it undistorted.", "The crystal's relaxation moved far from the starting structure."]}, "run_times": {"this_property": ["r²SCAN DFPT Γ-point phonons, permittivity and Born charges with their ground state (10 atoms, 6×6×6 k-mesh, further k-points of its own for the field's response): 81 s on 16 vCPUs (Intel Xeon).", "r²SCAN DFPT Raman tensors and χ⁽²⁾ with their ground state (10 atoms, 5×5×5 k-mesh, 7×7×7 k-mesh for the density and further k-points of its own for the field's response): 3.5 min on 16 vCPUs (Intel Xeon).", "Together these used 78 vCPU-minutes."]}}